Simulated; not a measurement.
{"formula": "Rb2NaAsF6", "space_group": "Fm-3m", "property": "relaxed structure and formation energy", "method": {"name": "r²SCAN", "program": "dft", "known_error": "On oxides and halides in our tests, it missed measured formation enthalpies by 0.07 eV per atom and volumes by 1% on average. Its competing phases and elements may have used any of our builds. Put on one zero, their energies agreed within 0.13 meV per atom in nine of ten, but about one magnetic run in fifty ended in another state."}, "notes": ["A learned potential took the relaxation's first steps, and DFT finished it. No distortion of lower symmetry was looked for, except any that an order of spins or orbitals brings, so the crystal may be unstable against one.", "The hull is built from a list of measured and predicted phases of these elements, in the same method. Most of those were relaxed by a learned potential and then loosely by DFT, which in a few left the potential's cell as it was.", "The formation energy is relative to bcc Rb, bcc Na, black As (not its usual form) and F₂ molecules.", "Our list of phases has no other structure of this formula, so none was compared.", "The relaxed crystal is itself among the listed phases, one from the Materials Project.", "The gap of a halide in r²SCAN is typically 25 to 35% too narrow, by our tests."], "structure": {"cell": {"a": 8.628}, "sites": [["Rb", "8c", 0.25, 0.25, 0.25], ["Na", "4a", 0, 0, 0], ["As", "4b", 0.5, 0.5, 0.5], ["F", "24e", 0.2617, 0, 0]], "relaxed_in": "r²SCAN", "before_relaxation": {"source": "a calculated one from the Materials Project", "space_group": "Fm-3m", "cell": {"a": 8.6}, "sites": [["Rb", "8c", 0.25, 0.25, 0.25], ["Na", "4a", 0, 0, 0], ["As", "4b", 0.5, 0.5, 0.5], ["F", "24e", 0.2612, 0, 0]]}}, "values": {"formation_energy_eV_per_atom": -2.693, "energy_above_hull_meV_per_atom": 47, "cohesive_energy_eV_per_atom": 3.76, "band_gap_eV": 5.02, "gap_is_direct": false, "least_direct_gap_eV": 5.11, "density_g_per_cm3": 3.96, "volume_Å3_per_atom": 16.06, "magnetic_order": "none", "dimensions_of_bonding": 3, "is_polar": false, "nearest_neighbours_Å": {"As–F": 2.06, "Na–F": 2.26, "Rb–F": 3.05}, "neighbours": {"Rb": "12 F at 3.05 Å [RbF₁₂ cuboctahedron]", "Na": "6 F at 2.26 Å [NaF₆ octahedron]", "As": "6 F at 2.06 Å [AsF₆ octahedron]", "F": "1 As at 2.06 Å, 1 Na at 2.26 Å and 4 Rb at 3.05 Å"}, "shortest_distances_of_other_pairs_Å": {"Rb–Na": 3.74}, "lowest_mixture_of_other_formulas": [{"formula": "Rb2AsF5", "space_group": "Cmcm", "share_of_atoms": 0.8, "formation_energy_eV_per_atom": -2.688, "structure_is_by_analogy": true}, {"formula": "NaF", "space_group": "Fm-3m", "share_of_atoms": 0.2, "formation_energy_eV_per_atom": -2.951, "structure_is_from": "the Materials Project"}], "energy_above_that_mixture_meV_per_atom": 47}, "notes_on_the_results": {"notes": ["Through its 6 F, Na shares corners with 6 As. Through its 6 F, As shares corners with 6 Na. That count leaves out Rb.", "No moments survive from a start with parallel spins.", "The band gap is indirect, from W to L. The least direct gap lies at L."]}, "run_times": {"relaxation_and_ground_state": ["r²SCAN single point, 2 runs (10 atoms): 4 s (6×6×6 k-mesh) and 7 s (4×4×4 k-mesh, spin-polarised) on 4 vCPUs (Intel Xeon).", "r²SCAN relaxation (10 atoms, 4×4×4 k-mesh, 5 steps): 7 s on 4 vCPUs (Intel Xeon).", "r²SCAN single point with band energies, 2 runs (10 atoms, 4×4×4 k-mesh): 7 s (bands at 24 k-points) and 10 s (bands at 33 k-points) on 4 vCPUs (Intel Xeon).", "Together these used 2.3 vCPU-minutes."]}}